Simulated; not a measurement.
{"formula": "MnIrGe", "space_group": "P-62m", "property": "magnetocrystalline anisotropy and orbital moments", "method": {"name": "r²SCAN with spin–orbit coupling, in the projected form, by second variation, summed by tetrahedra, without the spins' canting", "program": "dft", "known_error": "On 20 ferromagnetic metals in our tests, given their measured structures and orders, it had the measured easy direction for 16 and the anisotropy constant within a factor of two for 10, but another order can reverse its sign. r²SCAN has no unique form for spins that can tilt. On 60 random magnets with small cells, in the DFT code but with smearing, older PAW data and coarser k-meshes, the spin–orbit part in its multicollinear form, which we trust less, differed from the projected form's by a median of 21%, and had the other sign for 6."}, "notes": ["In the calculated order, spins are opposed in all of the Mn–Mn pairs at 3.00 Å and in none at 3.85 Å. The real crystal's pattern can be another.", "With so heavy an element, second variation can be a third off a self-consistent result.", "The anisotropy is for 0 K, and includes the dipolar energy. We haven't tested the orbital moments against measurements.", "An element's sites are numbered as they come in the structure.", "The remaining notes are on the crystal's structure and ground state.", "r²SCAN can give a metal moments that are too large, or that the real one lacks, and can choose the wrong order.", "r²SCAN's large moments on Mn made several metals' volumes over 5% too large in our tests."], "structure": {"cell": {"a": 7.134, "c": 3.002}, "sites": [["Mn", "3f", 0.3831, 0, 0], ["Ir", "1a", 0, 0, 0], ["Ir", "2d", "1/3", "2/3", 0.5], ["Ge", "3g", 0.7103, 0, 0.5]], "relaxed_in": "r²SCAN", "starting_structure": "a calculated one from the Open Quantum Materials Database"}, "values": {"anisotropy_constant_MJ_per_m3": -6.53, "anisotropy_energy_meV_per_magnetic_atom": -1.8, "easy_plane_at_right_angles_to": "c", "direction_is_clear_of_the_k_point_error": true, "orbital_moments_μB": {"spins along c": {"Mn": 0.045, "Ir1": -0.017}, "spins along a": {"Mn": 0.041, "Ir1": -0.013}}}, "ground_state": {"method": "r²SCAN", "program": "dft", "energy_above_hull_meV_per_atom": 34, "magnetic_order": "antiferromagnetic"}, "notes_on_the_results": {"notes": ["Spin–orbit coupling is added to the collinear state by second variation. In r²SCAN the spin moments within atomic spheres are Mn ±3.87, Ir1 ±0.04 μB.", "The spins lie in the plane at right angles to c. Along c they cost 1.80 meV per magnetic atom more, so K = −6.53 MJ/m³, to within about 0.27 from the k-points and how they are summed.", "In meV per magnetic atom, the energy along a less that along c is made of −1.82 from spin–orbit coupling in second variation with smearing, +0.15 from removing the smearing and −0.13 from the dipolar fields between the atoms (without a sample's shape). Half the change in each element's spin–orbit energy is Mn +0.24, Ir −1.87, Ge −0.05. That splits what two elements cause together equally between them, and would add up to the first part if second order were exact.", "Orbital moments are means over a site's atoms, projected on orthogonalised (Löwdin) atomic orbitals, in second variation, and positive where parallel to the atom's spin.", "The dipolar part is summed over the spin density of the run without spin–orbit coupling. It leaves out each atom's field on itself, taking an atom to be all the points that lie nearest to it.", "In its projected form, r²SCAN sees the spin density only along the direction that is being tested, so a tilt of the spins away from that direction has no exchange field. Symmetry lets the spins cant when they lie along some of these directions. The projected form leaves out the energy of that canting, which can exceed the whole anisotropy, and reverse its sign.", "The finest k-mesh has 1,296 points. The directions' energies are summed on it by tetrahedra, which have no smearing but converge more slowly with the k-mesh. The density, the spin and orbital moments and the elements' shares have a Gaussian smearing of 0.1 eV. The PAW data and the cutoff, of 627 eV, are the defaults of the DFT code.", "The remaining notes are on the crystal's structure and ground state.", "The crystal lies 34 meV per atom above another structure of this formula, one built by analogy with a form of MnRhGe, in space group Ima2."]}, "run_times": {"this_property": ["r²SCAN single point (18 atoms, 162 k-points, spin-polarised): 70 s on 8 vCPUs (Intel Xeon).", "NumPy and SciPy, dipolar sum over the spin density: 13 s on 8 vCPUs (Intel Xeon).", "r²SCAN single point with force-theorem magnetic anisotropy, continued from the converged state (18 atoms, 162 k-points, 1,296-point k-mesh for the non-self-consistent bands, spin-polarised): 11 min on 8 vCPUs (Intel Xeon).", "Together these used 95 vCPU-minutes."]}}